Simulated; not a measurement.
{"formula": "Ge", "space_group": "Fd-3m", "property": "a dopant's or impurity's charge states, levels and formation energy", "of": {"defect": "Ag on Ge's site"}, "series": ["Guests on Ge's site in Ge (Fd-3m)", "Ag on Ge's site in different crystals"], "results": {"r²SCAN": {"method": {"name": "r²SCAN supercell at one k-point, searched from several starting structures in PBEsol, corrected for its size, and set against HSE06's band edges, with the energies of the states that are stable or nearly so from a larger supercell of 128 atoms at four k-points", "program": "VASP 6.6.1 for the supercells and the alignment of the band edges, and our DFT code for the host's permittivities, gap in HSE06 and competing phases, with our own scripts for the search, the relaxations and the size correction", "known_error": "As it's run here, against 33 measured levels of 4d and 5d metals on a site (21 in Si or Ge), this method was 0.18 eV off on average, or 14% of the gap (35% at worst), and mostly too high, where guessing mid-gap is 26% off. Any that it didn't find in the gap (5) count as at its edge. That passed our mark. For impurities of all sorts it missed our pass mark in Ge, since it lacked over a fifth of the levels and it often mistook the change from one guest to another: 29 levels were 24% of the gap off on average, and mostly too high. The tests of the method as it's run here weren't blind: the calculation, and our rules for which values count, were refined after results on those cases had been seen, though nothing was fitted to them. Formation energies were checked only for 8 interstitial 3d metals in Si, and were 0.43 eV (16%) from measured ones on average, and mostly too low.", "formation_energies": "They are VASP's, all shifted by under 0.01 eV, which is our DFT code's difference from it on single points at a charge of −1, each with its own elements. That is because VASP's PAW files here are lighter."}, "values": {"host_band_gap_in_HSE06_eV": 0.76, "stable_charges": [1, 0, -1, -2], "further_charges_may_be_stable": true, "transition_levels": [{"charges": "+1/0", "above_valence_band_eV": 0.08, "below_conduction_band_eV": 0.68}, {"charges": "0/-1", "above_valence_band_eV": 0.35, "below_conduction_band_eV": 0.41}, {"charges": "-1/-2", "above_valence_band_eV": 0.66, "below_conduction_band_eV": 0.1}], "formation_energy_with_fermi_level_at_valence_band_top_eV": {"+1": 1.93, "0": 2.01, "-1": 2.36, "-2": 3.02}, "formation_energy_with_fermi_level_in_mid_gap_eV": 1.98, "growth_for_these_energies": {"favours_the_defect": "most", "chemical_potentials_from_elements_at_0_K_eV": {"Ag": 0.0, "Ge": 0.0}, "in_equilibrium_with": ["elemental Ag"]}, "unpaired_electrons": {"+1": 0, "0": 1, "-1": 0, "-2": 1}, "capture_of_a_carrier": {"check_of_the_relaxation_energy": {"method": "r²SCAN in VASP, on its own structures, corrected for each cell's size", "in_the_first_supercell_at_one_k_point_eV": 0.14, "in_128_atoms_with_four_k_points_eV": 0.07, "note": "With those four the defect's level is a partly filled band, which can hide a real Jahn–Teller distortion, so that cell's value may itself be too low."}, "doubt": "In r²SCAN a larger supercell with four k-points makes the relaxation energy 50% lower. With those four the defect's level is a partly filled band, which can hide a real Jahn–Teller distortion, so that cell's value may itself be too low. Neither cell's value is known to be right. This capture's own is the first cell's, so it and the distance, Huang–Rhys factor, barrier and emission that go with it can't be trusted. The zero-phonon line doesn't depend on it.", "charge_before": 0, "captures": "electron", "zero_phonon_line_eV": 0.41, "relaxation_energy_eV": 0.14, "mean_phonon_energy_meV": 24, "huang_rhys_factor": null, "classical_barrier_to_nonradiative_capture_eV": null, "emission_peak_if_radiative_eV": null, "emission_width_at_300_K_eV": null}}, "bader_charges": {"method": "Bader's partition of r²SCAN's density in our DFT code, on VASP's structures and spins, in units of e. They are usually much smaller than formal charges.", "by_the_cell's_charge": {"+1": {"guest": -0.19, "atom_that_it_replaces": 0.0, "nearest_neighbours": [{"element": "Ge", "count": 4, "mean_charge": 0.05, "in_the_perfect_crystal": 0.0}]}, "0": {"guest": -0.23, "atom_that_it_replaces": 0.0, "nearest_neighbours": [{"element": "Ge", "count": 4, "mean_charge": 0.04, "in_the_perfect_crystal": 0.0}]}, "−1": {"guest": -0.29, "atom_that_it_replaces": 0.0, "nearest_neighbours": [{"element": "Ge", "count": 4, "mean_charge": 0.04, "in_the_perfect_crystal": 0.0}]}, "−2": {"guest": -0.31, "atom_that_it_replaces": 0.0, "nearest_neighbours": [{"element": "Ge", "count": 4, "mean_charge": 0.03, "in_the_perfect_crystal": 0.0}]}}}, "second_code": {"method": "Our DFT code repeated the stable states in r²SCAN as single points on VASP's structures and spins, with its own PAW files and its own energies of the elements. It then searched each for a lower electronic state, with the spin free and the atoms held. The structures, the band edges, any change in a larger supercell and any hydrogen-like estimate are taken from the first calculation, so those aren't checked.", "levels_above_valence_band": {"(+1/0)": {"VASP_eV": 0.08, "dft_eV": 0.08, "difference_as_percent_of_the_gap": -0.8}, "(0/−1)": {"VASP_eV": 0.35, "dft_eV": 0.35, "difference_as_percent_of_the_gap": -0.5}, "(−1/−2)": {"VASP_eV": 0.66, "dft_eV": 0.65, "difference_as_percent_of_the_gap": -1.4}}, "formation_energy_from_the_elements_in_mid_gap": {"VASP_eV": 1.98, "dft_eV": 1.98, "difference_as_percent": -0.1}, "search_by_charge": {"+1": "It found no state more than 0.05 eV lower.", "0": "It found no state more than 0.05 eV lower.", "−1": "It found no state more than 0.05 eV lower.", "−2": "It found no state more than 0.05 eV lower."}}, "g0w0": {"method": "Our DFT code ran G₀W₀ from r²SCAN, without spin–orbit coupling, on the host's own cell, with a k-mesh of 4×4×4, and on the defect's closed shells, with the supercell's 54 sites and one k-point. A closed shell's quasiparticle gives the level with the atoms held, and our own code corrects that for the cell's size, taking its charge as a point. VASP's energy of the relaxation that follows is added where an electron leaves, and subtracted where one arrives. A level that takes several electrons at once is the mean of its steps. These levels weren't converged in the cell's size or checked against measurements, and a d or f level can depend strongly on the functional from which G₀W₀ starts.", "host's_gap_eV": 0.74, "levels": {"(−1/−2)": {"r²SCAN's_level_as_percent_of_HSE06's_gap": 86, "G₀W₀'s_level_above_its_valence_band_eV": 0.72, "as_percent_of_its_gap": 97, "steps": [{"from_charge": -1, "to_charge": -2, "G₀W₀'s_level_with_the_atoms_held_eV": 1.01, "r²SCAN's_relaxation_energy_eV": 0.11, "change_in_a_larger_supercell_eV": -0.18}]}}}}, "HSE06": {"method": {"name": "HSE06 supercell at one k-point, with the atoms relaxed from where r²SCAN left them after a search in PBEsol, and corrected for its size, with r²SCAN's changes of energy in a larger supercell of 128 atoms at four k-points", "program": "Our DFT code, after the semilocal runs in VASP 6.6.1, with our own scripts for the search, the relaxations and the size correction", "known_error": "As it's run here, against 33 measured levels of 4d and 5d metals on a site (21 in Si or Ge), this method was 0.12 eV off on average, or 10% of the gap (32% at worst), and mostly too high, where guessing mid-gap is 26% off. Any that it didn't find in the gap (6) count as at its edge. That passed our mark. For impurities of all sorts it missed our pass mark in Ge, since it lacked over a fifth of the levels and it often mistook the change from one guest to another: 30 levels were 24% of the gap off on average, and mostly too high. The tests of the method as it's run here weren't blind: the calculation, and our rules for which values count, were refined after results on those cases had been seen, though nothing was fitted to them."}, "values": {"host_band_gap_eV": 0.76, "stable_charges": [1, 0, -1, -2], "further_charges_may_be_stable": true, "transition_levels": [{"charges": "+1/0", "above_valence_band_eV": 0.07, "below_conduction_band_eV": 0.69}, {"charges": "0/-1", "above_valence_band_eV": 0.33, "below_conduction_band_eV": 0.43}, {"charges": "-1/-2", "above_valence_band_eV": 0.61, "below_conduction_band_eV": 0.15}], "capture_of_a_carrier": {"check_of_the_relaxation_energy": {"method": "r²SCAN in VASP, on its own structures, corrected for each cell's size", "in_the_first_supercell_at_one_k_point_eV": 0.14, "in_128_atoms_with_four_k_points_eV": 0.07, "note": "With those four the defect's level is a partly filled band, which can hide a real Jahn–Teller distortion, so that cell's value may itself be too low."}, "doubt": "In r²SCAN a larger supercell with four k-points makes the relaxation energy 50% lower. With those four the defect's level is a partly filled band, which can hide a real Jahn–Teller distortion, so that cell's value may itself be too low. Neither cell's value is known to be right. This capture's own is the first cell's, so it and the distance, Huang–Rhys factor, barrier and emission that go with it can't be trusted. The zero-phonon line doesn't depend on it.", "charge_before": 0, "captures": "electron", "zero_phonon_line_eV": 0.43, "relaxation_energy_eV": 0.15, "mean_phonon_energy_meV": 23, "huang_rhys_factor": null, "classical_barrier_to_nonradiative_capture_eV": null, "emission_peak_if_radiative_eV": null, "emission_width_at_300_K_eV": null}}}, "DD-RSH-CAM": {"method": {"name": "DD-RSH-CAM supercell at one k-point, with the atoms relaxed from where r²SCAN left them after a search in PBEsol, and corrected for its size, with r²SCAN's changes of energy in a larger supercell of 128 atoms at four k-points", "program": "Our DFT code, after the semilocal runs in VASP 6.6.1, with our own scripts for the search, the relaxations and the size correction", "known_error": "As it's run here, against 31 measured levels of 4d and 5d metals on a site (21 in Si or Ge), this method was 0.17 eV off on average, or 13% of the gap (32% at worst), and mostly too high, where guessing mid-gap is 25% off. Any that it didn't find in the gap (6) count as at its edge. That passed our mark. It gave no value for 2 more. For impurities of all sorts it missed our pass mark in Ge, since it lacked over a fifth of the levels and it often mistook the change from one guest to another: 30 levels were 23% of the gap off on average, and mostly too high. The tests of the method as it's run here weren't blind: the calculation, and our rules for which values count, were refined after results on those cases had been seen, though nothing was fitted to them."}, "values": {"host_band_gap_eV": 0.71, "stable_charges": [1, 0, -1, -2], "further_charges_may_be_stable": true, "transition_levels": [{"charges": "+1/0", "above_valence_band_eV": 0.07, "below_conduction_band_eV": 0.64}, {"charges": "0/-1", "above_valence_band_eV": 0.33, "below_conduction_band_eV": 0.38}, {"charges": "-1/-2", "above_valence_band_eV": 0.62, "below_conduction_band_eV": 0.09}], "capture_of_a_carrier": {"check_of_the_relaxation_energy": {"method": "r²SCAN in VASP, on its own structures, corrected for each cell's size", "in_the_first_supercell_at_one_k_point_eV": 0.14, "in_128_atoms_with_four_k_points_eV": 0.07, "note": "With those four the defect's level is a partly filled band, which can hide a real Jahn–Teller distortion, so that cell's value may itself be too low."}, "doubt": "In r²SCAN a larger supercell with four k-points makes the relaxation energy 50% lower. With those four the defect's level is a partly filled band, which can hide a real Jahn–Teller distortion, so that cell's value may itself be too low. Neither cell's value is known to be right. This capture's own is the first cell's, so it and the distance, Huang–Rhys factor, barrier and emission that go with it can't be trusted. The zero-phonon line doesn't depend on it.", "charge_before": 0, "captures": "electron", "zero_phonon_line_eV": 0.38, "relaxation_energy_eV": 0.13, "mean_phonon_energy_meV": 23, "huang_rhys_factor": null, "classical_barrier_to_nonradiative_capture_eV": null, "emission_peak_if_radiative_eV": null, "emission_width_at_300_K_eV": null}}}}, "agreement": "The functionals r²SCAN, HSE06 and DD-RSH-CAM agree that this defect can turn positive (a donor level) or negative (an acceptor level), and that it is stable at a charge of +1, 0, −1 and −2. A level counts here however deep it is, and needn't dope the crystal. Further charges may be stable in each. Of the levels that can be compared, (−1/−2) differs most: r²SCAN, HSE06 and DD-RSH-CAM put it 87%, 80% and 87% of the way up their gaps, and differ by 7% of the gap. These results aren't independent: the hybrids start from r²SCAN's structures and spins, or from each other's, and try no other charge, and r²SCAN takes HSE06's band edges.", "formation_energy_from_the_elements_in_mid_gap": {"about": "The guest comes from its element at 0 K, and any atom that it replaces returns to its own, so no compound limits their chemical potentials. The Fermi level is in the middle of HSE06's gap, and each method has its own lowest charge there. The elements have r²SCAN's structures and magnetic orders in each method, but for weak moments and moves worth under 0.05 eV, and any change that r²SCAN found in a larger supercell is added in each. Unless it's noted otherwise, the r²SCAN and rev-vdW-DF2 values are VASP's, shifted by our DFT code's difference from it on single points in r²SCAN. The HSE06 value comes from the same code and supercells as its levels, with no dispersion forces. The rev-vdW-DF2 value comes from single points in VASP on r²SCAN's structures and spins, at each charge within 0.5 eV of the lowest in r²SCAN. HSE06's and rev-vdW-DF2's formation energies haven't been checked against measurements.", "r²SCAN": {"program": "VASP, shifted towards our DFT code", "charge": -1, "energy_eV": 1.98}, "HSE06": {"program": "our DFT code", "charge": -1, "energy_eV": 2.25, "by_charge_with_fermi_level_at_valence_band_top_eV": {"+1": 2.24, "0": 2.3, "−1": 2.63, "−2": 3.24}}, "rev-vdW-DF2": {"program": "VASP, shifted towards our DFT code", "charge": -1, "energy_eV": 1.64}, "agreement": {"on_the_sign": "they agree", "spread_eV": 0.61, "spread_as_percent_of_the_mean_size": 31}}, "explaining_quantities": {"about": "These are for the first supercell, and the charges that came out stable, except those whose energy is only an estimate. Each functional relaxes from the last one's structure, and stops once it's predicted to gain under 8 meV more (16 in r²SCAN, after its first step), so distances may be a few hundredths of an Å off its own minimum, or still the last one's. One k-point can split bonds that should be equal, by as much as 6% for a soft centre in a narrow gap, and so a splitting of that size doesn't show a real distortion. A guest's move off its site may be false too. Orbitals are Kohn–Sham ones at the supercell's one k-point, which misses the band edges, and count from that functional's own valence-band top with no correction for the cell's charge, so they aren't transition levels. The nearest atoms needn't all be bonded.", "host_band_edges_on_r²SCAN's_structure_with_the_mean_potentials_aligned": {"r²SCAN": {"valence_band_top_eV": 0.0, "conduction_band_bottom_eV": 0.39}, "HSE06": {"valence_band_top_eV": -0.14, "conduction_band_bottom_eV": 0.62}}, "host_static_permittivity_in_r²SCAN_principal_values": [17.6, 17.6, 17.6], "r²SCAN": {"moments_and_shares": "within VASP's atomic spheres", "nearest_atoms_of_the_replaced_atom_Å": {"Ge": [2.45, 2.45, 2.46, 2.46]}, "by_charge": {"+1": {"nearest_atoms_Å": {"Ge": [2.46, 2.48, 2.57, 2.57]}, "guest_off_its_site_Å": 0.07, "largest_move_of_a_host_atom_Å": 0.17, "the_cell's_moment_μB": 0, "highest_filled_orbital": {"eV": -0.53, "percent_on_the_guest": 7}, "lowest_empty_orbital": {"eV": 0.07, "percent_on_the_guest": 17}}, "0": {"nearest_atoms_Å": {"Ge": [2.44, 2.46, 2.52, 2.52]}, "guest_off_its_site_Å": 0.03, "largest_move_of_a_host_atom_Å": 0.1, "the_cell's_moment_μB": 1, "moment_on_the_guest_μB": 0.1, "highest_filled_orbital": {"eV": -0.1, "percent_on_the_guest": 17}, "lowest_empty_orbital": {"eV": 0.13, "percent_on_the_guest": 17}}, "-1": {"nearest_atoms_Å": {"Ge": [2.41, 2.42, 2.47, 2.47]}, "guest_off_its_site_Å": 0.04, "largest_move_of_a_host_atom_Å": 0.13, "the_cell's_moment_μB": 0, "highest_filled_orbital": {"eV": -0.03, "percent_on_the_guest": 17}, "lowest_empty_orbital": {"eV": 0.55, "percent_on_the_guest": 15}}, "-2": {"nearest_atoms_Å": {"Ge": [2.41, 2.41, 2.44, 2.44]}, "guest_off_its_site_Å": 0.04, "largest_move_of_a_host_atom_Å": 0.09, "the_cell's_moment_μB": 1, "moment_on_the_guest_μB": 0.11, "highest_filled_orbital": {"eV": 0.41, "percent_on_the_guest": 15}, "lowest_empty_orbital": {"eV": 0.73, "percent_on_the_guest": 17}}}}, "HSE06": {"moments_and_shares": "Hirshfeld's and Voronoi's, in our DFT code", "nearest_atoms_of_the_replaced_atom_Å": {"Ge": [2.45, 2.45, 2.46, 2.46]}, "by_charge": {"+1": {"nearest_atoms_Å": {"Ge": [2.47, 2.49, 2.6, 2.61]}, "guest_off_its_site_Å": 0.07, "largest_move_of_a_host_atom_Å": 0.18, "the_cell's_moment_μB": 0, "highest_filled_orbital": {"eV": -0.57, "percent_on_the_guest": 6}, "lowest_empty_orbital": {"eV": 0.37, "percent_on_the_guest": 15}}, "0": {"nearest_atoms_Å": {"Ge": [2.45, 2.47, 2.54, 2.54]}, "guest_off_its_site_Å": 0.02, "largest_move_of_a_host_atom_Å": 0.12, "the_cell's_moment_μB": 1, "moment_on_the_guest_μB": 0.17, "highest_filled_orbital": {"eV": -0.15, "percent_on_the_guest": 14}, "lowest_empty_orbital": {"eV": 0.42, "percent_on_the_guest": 15}}, "-1": {"nearest_atoms_Å": {"Ge": [2.42, 2.42, 2.48, 2.48]}, "guest_off_its_site_Å": 0.04, "largest_move_of_a_host_atom_Å": 0.15, "the_cell's_moment_μB": 0, "highest_filled_orbital": {"eV": -0.09, "percent_on_the_guest": 15}, "lowest_empty_orbital": {"eV": 0.81, "percent_on_the_guest": 13}}, "-2": {"nearest_atoms_Å": {"Ge": [2.41, 2.41, 2.45, 2.44]}, "guest_off_its_site_Å": 0.04, "largest_move_of_a_host_atom_Å": 0.09, "the_cell's_moment_μB": 1, "moment_on_the_guest_μB": 0.16, "highest_filled_orbital": {"eV": 0.32, "percent_on_the_guest": 12}, "lowest_empty_orbital": {"eV": 0.98, "percent_on_the_guest": 15}}}}, "DD-RSH-CAM": {"moments_and_shares": "Hirshfeld's and Voronoi's, in our DFT code", "nearest_atoms_of_the_replaced_atom_Å": {"Ge": [2.45, 2.45, 2.46, 2.46]}, "by_charge": {"+1": {"nearest_atoms_Å": {"Ge": [2.47, 2.49, 2.6, 2.6]}, "guest_off_its_site_Å": 0.07, "largest_move_of_a_host_atom_Å": 0.18, "the_cell's_moment_μB": 0, "highest_filled_orbital": {"eV": -0.54, "percent_on_the_guest": 7}, "lowest_empty_orbital": {"eV": 0.33, "percent_on_the_guest": 14}}, "0": {"nearest_atoms_Å": {"Ge": [2.45, 2.47, 2.54, 2.54]}, "guest_off_its_site_Å": 0.04, "largest_move_of_a_host_atom_Å": 0.12, "the_cell's_moment_μB": 1, "moment_on_the_guest_μB": 0.16, "highest_filled_orbital": {"eV": -0.1, "percent_on_the_guest": 14}, "lowest_empty_orbital": {"eV": 0.37, "percent_on_the_guest": 14}}, "-1": {"nearest_atoms_Å": {"Ge": [2.42, 2.42, 2.48, 2.48]}, "guest_off_its_site_Å": 0.05, "largest_move_of_a_host_atom_Å": 0.15, "the_cell's_moment_μB": 0, "highest_filled_orbital": {"eV": -0.05, "percent_on_the_guest": 14}, "lowest_empty_orbital": {"eV": 0.77, "percent_on_the_guest": 12}}, "-2": {"nearest_atoms_Å": {"Ge": [2.41, 2.41, 2.44, 2.44]}, "guest_off_its_site_Å": 0.05, "largest_move_of_a_host_atom_Å": 0.09, "the_cell's_moment_μB": 1, "moment_on_the_guest_μB": 0.15, "highest_filled_orbital": {"eV": 0.36, "percent_on_the_guest": 11}, "lowest_empty_orbital": {"eV": 0.92, "percent_on_the_guest": 13}}}}}, "structure": {"host": {"relaxed_in": "r²SCAN", "relaxed_by": "our DFT code", "origin_choice": 2, "cell": {"a": 5.676}, "sites": [["Ge", "8a", 0.125, 0.125, 0.125]], "starting_structure": "a measured one from the Crystallography Open Database"}, "defect_in_r²SCAN": {"supercell_vectors_Å": [[8.515, -8.515, 0.0], [8.515, 0.0, 8.515], [0.0, -8.515, 8.515]], "the_16_nearest_atoms_from_the_guest_by_charge_Å": {"+1": [["Ge", 1.5, 1.49, -1.25], ["Ge", -1.51, -1.5, -1.26], ["Ge", -1.49, 1.48, 1.49], ["Ge", 1.49, -1.48, 1.48], ["Ge", 0.0, -2.82, -2.75], ["Ge", -2.82, -0.01, -2.75], ["Ge", 0.04, 2.84, -2.74], ["Ge", 2.85, 0.05, -2.75], ["Ge", 0.0, -2.83, 2.87], ["Ge", 0.03, 2.85, 2.85], ["Ge", 2.85, 0.02, 2.86], ["Ge", -2.84, 0.0, 2.87], ["Ge", -2.85, 2.87, -0.02], ["Ge", 2.88, -2.85, -0.02], ["Ge", -2.89, -2.9, 0.09], ["Ge", 2.9, 2.9, 0.07]], "0": [["Ge", 1.43, 1.41, -1.39], ["Ge", -1.43, -1.42, -1.4], ["Ge", -1.45, 1.44, 1.47], ["Ge", 1.45, -1.44, 1.47], ["Ge", 0.0, -2.84, 2.81], ["Ge", -2.82, 2.84, -0.06], ["Ge", 2.84, -2.81, -0.06], ["Ge", 0.02, 2.86, 2.8], ["Ge", -2.85, 0.0, 2.81], ["Ge", 2.86, 0.02, 2.8], ["Ge", 0.0, -2.81, -2.86], ["Ge", 0.05, 2.83, -2.85], ["Ge", -2.82, -0.01, -2.87], ["Ge", -2.84, -2.84, -0.07], ["Ge", 2.85, 2.85, -0.08], ["Ge", 2.84, 0.05, -2.86]], "-1": [["Ge", -1.38, -1.37, -1.43], ["Ge", 1.39, 1.37, -1.42], ["Ge", -1.39, 1.39, 1.49], ["Ge", 1.41, -1.37, 1.49], ["Ge", -2.78, 2.79, -0.04], ["Ge", 2.8, -2.78, -0.04], ["Ge", -2.81, -2.81, -0.11], ["Ge", 0.01, -2.84, 2.81], ["Ge", 2.83, 2.82, -0.11], ["Ge", -2.85, 0.0, 2.82], ["Ge", 0.02, 2.86, 2.82], ["Ge", 2.87, 0.02, 2.83], ["Ge", -0.04, -2.82, -2.88], ["Ge", 0.06, 2.83, -2.87], ["Ge", -2.82, -0.03, -2.89], ["Ge", 2.84, 0.05, -2.88]], "-2": [["Ge", 1.38, 1.37, -1.43], ["Ge", -1.37, -1.36, -1.44], ["Ge", -1.4, 1.42, 1.41], ["Ge", 1.42, -1.39, 1.41], ["Ge", -2.8, -2.8, -0.11], ["Ge", 0.04, -2.83, 2.8], ["Ge", -2.83, 0.04, 2.8], ["Ge", 2.82, 2.82, -0.11], ["Ge", 2.83, -2.81, -0.03], ["Ge", -2.81, 2.83, -0.03], ["Ge", 2.85, -0.02, 2.8], ["Ge", -0.02, 2.85, 2.8], ["Ge", -0.04, -2.82, -2.88], ["Ge", 0.05, 2.83, -2.87], ["Ge", -2.82, -0.04, -2.88], ["Ge", 2.83, 0.05, -2.87]]}}}, "notes": {"on all the methods": ["Charges from +1 to −3 were calculated, in a supercell of 54 atoms whose images lie 12.0 Å apart. There, at one mean-value k-point, away from Γ, VASP relaxed 39 defect structures with PBEsol, and then, with r²SCAN, the best at each charge that the defect held. A relaxation stops, often at its first step in the second functional, once it is predicted to gain under 4 meV more in the first or 8 meV in the second (16 after its first step), and that gain is counted. One that runs out of steps may have up to 50 meV left. The size correction (after Kumagai and Oba) uses a static permittivity of 17.6. Across a direct gap of only 0.35 eV that permittivity may be too large, and so the correction too small. Of the structures in PBEsol, 24 began from random distortions, at charges of +1, 0, −1 and −2. Where PBEsol left other forms near the best there, the lowest few were relaxed in r²SCAN too. That stage found no clearly lower state that is counted.", "Only the nearest neighbours are listed, so longer bonds may be left out.", "Every value leaves out spin–orbit coupling, which in r²SCAN narrows the host's gap by 0.09 eV (26%).", "The host was relaxed with its symmetry kept. On a coarser k-mesh that both codes took, VASP's gap with the supercell's PAW files differs from our DFT code's in HSE06 by −0.033 eV (−4.3%), and in DD-RSH-CAM by −0.028 eV (−4.0%).", "DD-RSH-CAM's share of exact exchange comes from the electronic permittivity in r²SCAN, and wasn't made self-consistent. Fitted to the screening in the random-phase approximation on r²SCAN's bands, its inverse range is 1.20 Å⁻¹.", "On r²SCAN's lattice Ge's conduction-band bottom lies at Γ in r²SCAN, and in HSE06 the valleys at Γ and L are level to within 0.01 eV. A shallow donor's estimate takes the mass at Γ, which is much lighter, so it is too shallow.", "The search can still miss a lower structure. In 91 settled defects of a random sample, twelve further random starting structures at each charge that they held lowered the least energy at some Fermi level by over 0.1 eV in 11, in r²SCAN's first supercell. The median of those falls was 0.4 eV (17% of the gap), and the largest 1.9 eV. Counting unstable charges too, 27 of 424 states fell by over 0.1 eV. This record's values include no such further random structures.", "To scale any error here, 0.1 eV is 13% of this crystal's gap in HSE06. The tests and other runs of ours that the methods' notes cite mostly used earlier builds of the programs."], "on r²SCAN": ["Aligned by the mean electrostatic potential, HSE06's valence-band top lies 0.14 eV below r²SCAN's, and its conduction-band bottom 0.23 eV above r²SCAN's, whose gap is 0.39 eV with the supercell's settings. Unless it is said below, a deep level stays put while those edges move, so its depth changes by that edge's shift.", "With r²SCAN, VASP also relaxed the states that are stable or nearly so in a larger supercell, of 128 atoms whose images lie 16.1 Å apart, and corrected them likewise. That changed their energies by +0.14 eV at +1, +0.18 eV at 0, +0.27 eV at −1 and +0.10 eV at −2. In that cell they and the perfect crystal were last relaxed with four k-points in place of one, which by itself changed their energies by up to 0.09 eV. The results include those changes, while the structures and the relaxation that follows a capture are the first cell's. Any other charge takes the change of the nearest one that was repeated. Counting from the valence-band top, the first cell alone gave (+1/0) at 0.04 eV; (0/−1) at 0.26 eV. A still larger cell might move (−1/−2) and the formation energy by up to as much again, either way.", "At a charge of −2, with one unpaired electron and 58% of the atoms' spin on three Ge and one Ag, it has 4 Ge at 2.41 to 2.44 Å, where Ge had 4 Ge at 2.46 Å. At a charge of −1, it has 4 Ge at 2.41 to 2.47 Å, where Ge had 4 Ge at 2.46 Å. At a charge of 0, with one unpaired electron and 51% of the atoms' spin on one Ag and three Ge, it has 4 Ge at 2.44 to 2.52 Å, where Ge had 4 Ge at 2.46 Å. At a charge of +1, it has 4 Ge at 2.46 to 2.57 Å, where Ge had 4 Ge at 2.46 Å.", "At a charge of 0 the defect can capture an electron from the conduction-band bottom, which frees 0.41 eV. The atoms then move, by 2.0 amu^½ Å in mass-weighted distance, and give 0.14 eV to phonons. By the forces that set off that motion, the phonons' mean energy is 24 meV. Any error in HSE06's gap passes into these energies. This isn't the light of a transition within Ag's own d or f shells, which wasn't calculated. In our tests of an earlier version of this method in GaN, emission peaks were 0.15 to 0.9 eV too low, or 4 to 26% of its gap. In r²SCAN a larger supercell with four k-points makes the relaxation energy 50% lower. With those four the defect's level is a partly filled band, which can hide a real Jahn–Teller distortion, so that cell's value may itself be too low. Neither cell's value is known to be right. This capture's own is the first cell's, so it and the distance, Huang–Rhys factor, barrier and emission that go with it can't be trusted. The zero-phonon line doesn't depend on it.", "Where Ag has a partly filled d or f shell, its levels are less sure, since r²SCAN misplaces such a shell. That near the conduction-band bottom, and at so high a charge, (−1/−2) may not lie in the gap at all, given the error of the correction for the cell's size.", "These numbers aren't settled, and are only for information. With the Fermi level at the valence-band top, the formation energy came out at 4.62 eV at a charge of −3.", "The level (+1/0) lies inside r²SCAN's own valence band, and would leave the gap if it moved with that edge to HSE06's. The level (−1/−2) lies inside r²SCAN's own conduction band, and would leave the gap if it moved with that edge to HSE06's. The level (+1/0) lies so near the valence-band top that the charge +1 may not be stable.", "The chemical potentials rest on energies at 0 K in r²SCAN, by our DFT code, of the elements, the host and any competing phases, each relaxed within its symmetry and searched for lower magnetic states in small cells. Those phases were picked from lists of known and predicted crystals by earlier calculations and learned potentials' estimates, so one may have been missed. Unmeasured cells that seem to be only the host with a little of the guest weren't counted."], "on HSE06": ["Our DFT code then relaxed the perfect cell and five of the defect's structures in HSE06, on the same lattice. The perfect cell's atoms hardly moved. The valence-band top is the perfect cell's highest level, moved by HSE06's step from its k-point to the true top, and the gap of 0.8 eV is HSE06's by our DFT code.", "At each structure's end our DFT code searched for a lower electronic state, with the net spin free. The atoms were held in that search, so it can miss a state that is lower only once they have moved. For the states that count it found none more than 0.03 eV lower.", "With r²SCAN, VASP also relaxed the states that are stable or nearly so in a larger supercell, of 128 atoms whose images lie 16.1 Å apart, and corrected them likewise. That changed their energies by +0.14 eV at +1, +0.18 eV at 0, +0.27 eV at −1 and +0.10 eV at −2. In that cell they and the perfect crystal were last relaxed with four k-points in place of one, which by itself changed their energies by up to 0.09 eV. HSE06 wasn't run in that cell, and its energies at those charges are given the same changes. A still larger cell might move a level by up to as much again, either way. Any other charge takes the change of the nearest one that was repeated.", "As the Fermi level rises through the gap, the defect's charge goes from +1 to 0, then −1, then −2. (+1/0) lies 0.07 eV above the valence-band top and 0.69 eV below the conduction-band bottom. (0/−1) lies 0.33 eV above the valence-band top and 0.43 eV below the conduction-band bottom. (−1/−2) lies 0.61 eV above the valence-band top and 0.15 eV below the conduction-band bottom.", "Counting from the valence-band top, the study from r²SCAN's energies, in the same gap, has (+1/0) at 0.08 eV; (0/−1) at 0.35 eV; (−1/−2) at 0.66 eV.", "At a charge of −2, with one unpaired electron and 50% of the atoms' spin on two Ge and one Ag, it has 4 Ge at 2.41 to 2.45 Å, where Ge had 4 Ge at 2.46 Å. At a charge of −1, it has 4 Ge at 2.42 to 2.48 Å, where Ge had 4 Ge at 2.46 Å. At a charge of 0, with one unpaired electron and 53% of the atoms' spin on one Ag and three Ge, it has 4 Ge at 2.45 to 2.54 Å, where Ge had 4 Ge at 2.46 Å. At a charge of +1, it has 4 Ge at 2.47 to 2.61 Å, where Ge had 4 Ge at 2.46 Å.", "The defect's own relaxation in HSE06 gained 0.02 eV at +1, 0.01 eV at 0, 0.01 eV at −1, 0.00 eV at −2 and 0.00 eV at −3.", "At a charge of 0 the defect can capture an electron from the conduction-band bottom, which frees 0.43 eV. The atoms then move, by 2.2 amu^½ Å in mass-weighted distance, and give 0.15 eV to phonons. By the forces that set off that motion, the phonons' mean energy is 23 meV. Any error in HSE06's gap passes into these energies. This isn't the light of a transition within Ag's own d or f shells, which wasn't calculated. This hybrid's light, as it's calculated here, wasn't checked against measurement. In r²SCAN a larger supercell with four k-points makes the relaxation energy 50% lower. With those four the defect's level is a partly filled band, which can hide a real Jahn–Teller distortion, so that cell's value may itself be too low. Neither cell's value is known to be right. This capture's own is the first cell's, so it and the distance, Huang–Rhys factor, barrier and emission that go with it can't be trusted. The zero-phonon line doesn't depend on it.", "Where Ag has a partly filled d or f shell, its levels are less sure, since its starting structures and spins come from semilocal functionals, and a hybrid too can misplace such a shell. That near the conduction-band bottom, and at so high a charge, (−1/−2) may not lie in the gap at all, given the error of the correction for the cell's size.", "The level (+1/0) lies so near the valence-band top that the charge +1 may not be stable."], "on DD-RSH-CAM": ["Our DFT code then relaxed the perfect cell and five of the defect's structures in DD-RSH-CAM, on the same lattice. The perfect cell's atoms hardly moved. The valence-band top is the perfect cell's highest level, moved by DD-RSH-CAM's step from its k-point to the true top, and the gap of 0.7 eV is DD-RSH-CAM's by our DFT code. DD-RSH-CAM's share of exact exchange falls from 100% at short range to 6% at long range, which is the inverse of the crystal's electronic permittivity, and is half way between at 0.4 Å.", "At each structure's end our DFT code searched for a lower electronic state, with the net spin free. The atoms were held in that search, so it can miss a state that is lower only once they have moved. For the states that count it found none more than 0.03 eV lower.", "With r²SCAN, VASP also relaxed the states that are stable or nearly so in a larger supercell, of 128 atoms whose images lie 16.1 Å apart, and corrected them likewise. That changed their energies by +0.14 eV at +1, +0.18 eV at 0, +0.27 eV at −1 and +0.10 eV at −2. In that cell they and the perfect crystal were last relaxed with four k-points in place of one, which by itself changed their energies by up to 0.09 eV. DD-RSH-CAM wasn't run in that cell, and its energies at those charges are given the same changes. A still larger cell might move a level by up to as much again, either way. Any other charge takes the change of the nearest one that was repeated.", "As the Fermi level rises through the gap, the defect's charge goes from +1 to 0, then −1, then −2. (+1/0) lies 0.07 eV above the valence-band top and 0.64 eV below the conduction-band bottom. (0/−1) lies 0.33 eV above the valence-band top and 0.38 eV below the conduction-band bottom. (−1/−2) lies 0.62 eV above the valence-band top and 0.09 eV below the conduction-band bottom.", "Counting from the valence-band top, the study from r²SCAN's energies, in HSE06's gap of 0.8 eV, has (+1/0) at 0.08 eV; (0/−1) at 0.35 eV; (−1/−2) at 0.66 eV. That puts (+1/0) 0.68 eV, (0/−1) 0.41 eV and (−1/−2) 0.10 eV below HSE06's conduction-band bottom.", "At a charge of −2, with one unpaired electron and 49% of the atoms' spin on two Ge and one Ag, it has 4 Ge at 2.41 to 2.44 Å, where Ge had 4 Ge at 2.46 Å. At a charge of −1, it has 4 Ge at 2.42 to 2.48 Å, where Ge had 4 Ge at 2.46 Å. At a charge of 0, with one unpaired electron and 51% of the atoms' spin on one Ag and three Ge, it has 4 Ge at 2.45 to 2.54 Å, where Ge had 4 Ge at 2.46 Å. At a charge of +1, it has 4 Ge at 2.47 to 2.60 Å, where Ge had 4 Ge at 2.46 Å.", "The defect's own relaxation in DD-RSH-CAM gained 0.02 eV at +1, 0.01 eV at 0, 0.01 eV at −1, 0.00 eV at −2 and 0.00 eV at −3.", "At a charge of 0 the defect can capture an electron from the conduction-band bottom, which frees 0.38 eV. The atoms then move, by 2.2 amu^½ Å in mass-weighted distance, and give 0.13 eV to phonons. By the forces that set off that motion, the phonons' mean energy is 23 meV. Any error in DD-RSH-CAM's gap passes into these energies. This isn't the light of a transition within Ag's own d or f shells, which wasn't calculated. This hybrid's light, as it's calculated here, wasn't checked against measurement. In r²SCAN a larger supercell with four k-points makes the relaxation energy 50% lower. With those four the defect's level is a partly filled band, which can hide a real Jahn–Teller distortion, so that cell's value may itself be too low. Neither cell's value is known to be right. This capture's own is the first cell's, so it and the distance, Huang–Rhys factor, barrier and emission that go with it can't be trusted. The zero-phonon line doesn't depend on it.", "Where Ag has a partly filled d or f shell, its levels are less sure, since its starting structures and spins come from semilocal functionals, and a hybrid too can misplace such a shell. That near the conduction-band bottom, and at so high a charge, (−1/−2) may not lie in the gap at all, given the error of the correction for the cell's size.", "The level (+1/0) lies so near the valence-band top that the charge +1 may not be stable."]}, "run_times": ["HSE06 single point, with a search for lower states, in our DFT code (54 atoms): 157 s on 8 vCPUs (AMD EPYC).", "HSE06 relaxation, with a search for lower states, in our DFT code (54 atoms): 9 s on one H200.", "HSE06 band edges of the host in our DFT code (2 atoms): 3 s on 16 vCPUs (AMD EPYC).", "HSE06 relaxation, with a search for lower states, in our DFT code, 5 runs (54 atoms): 161 to 581 s each on 8 vCPUs (AMD EPYC).", "DD-RSH-CAM single point, with a search for lower states, in our DFT code (54 atoms): 198 s on 8 vCPUs (AMD EPYC).", "DD-RSH-CAM relaxation, with a search for lower states, in our DFT code (54 atoms): 18 s on one H200.", "DD-RSH-CAM band edges of the host in our DFT code (2 atoms): 4 s on 16 vCPUs (AMD EPYC).", "DD-RSH-CAM relaxation, with a search for lower states, in our DFT code, 5 runs (54 atoms): 244 to 921 s each on 8 vCPUs (AMD EPYC).", "HSE06 single point, with a search for lower states, in our DFT code (54 atoms): 10 s on one H100.", "DD-RSH-CAM single point, with a search for lower states, in our DFT code (54 atoms): 13 s on one H200.", "HSE06 single point of a reference in our DFT code, 2 runs (1 to 2 atoms): 9 to 20 s each on 8 vCPUs (AMD EPYC).", "r²SCAN single point, with a search for lower states, in our DFT code, 5 runs (54 atoms): 42 to 98 s each on 8 vCPUs (AMD EPYC).", "r²SCAN single point of a reference in our DFT code, 2 runs (1 to 2 atoms): 3 to 5 s each on 8 vCPUs (AMD EPYC).", "G₀W₀ of the host in our DFT code (2 atoms): 6 s on 16 vCPUs (AMD EPYC).", "G₀W₀ of a doped supercell in our DFT code (54 atoms): 79 s on 16 vCPUs (AMD EPYC)."]}